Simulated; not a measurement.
{"formula": "PdZn", "space_group": "P4/mmm", "property": "Bader charges", "method": {"name": "r²SCAN, with Bader's analysis of the density", "program": "our DFT code", "known_error": "In our tests on over 100 crystals, our DFT code's and VASP's mean charges of an element differed by 0.01 e in the median, and by about 0.3 e at most, in perchlorates, where our DFT code's match a calculation with all the electrons."}, "notes": ["A Bader charge is not an oxidation state: in a salt it's usually smaller, and in an alloy it also counts how the atoms share the space.", "Our own script averages the atoms' charges, and gives any maximum of the density on a bond between two like atoms of a non-metal or metalloid to those atoms.", "Electrons between the atoms, as in an electride, count as an atom's unless the density has a maximum there.", "The remaining notes are on the crystal's structure and ground state.", "A real form can lie above another if it is made at high pressure or temperature. DFT can also misrank two forms, as r²SCAN puts rutile above anatase, and hcp Co above bcc."], "caution": "The crystal's structure or ground state is in some doubt; see the notes after the results.", "structure": {"cell": {"a": 3.093, "c": 2.911}, "sites": [["Pd", "1a", 0, 0, 0], ["Zn", "1d", 0.5, 0.5, 0.5]], "relaxed_in": "r²SCAN", "starting_structure": "a calculated one from the Open Quantum Materials Database"}, "values": {"mean_charges_e": {"Pd": -0.48, "Zn": 0.48}, "mean_basin_volumes_Å3": {"Pd": 16.7, "Zn": 11.2}}, "ground_state": {"method": "r²SCAN", "program": "our DFT code", "energy_above_hull_meV_per_atom": 9, "magnetic_order": "none"}, "notes_on_the_results": {"notes": ["The remaining notes are on the crystal's structure and ground state.", "The crystal's relaxation began in space group Pmma with 4 atoms in the primitive cell, and ended within 0.03 Å of the higher symmetry of space group P4/mmm.", "The crystal lies 9 meV per atom above another structure of this formula, one from the Materials Project in space group P4/mmm too, with much the same sites.", "The lower structure of this formula is probably the crystal itself, calculated on other k-points, so the energy above the hull may be only their error."]}, "run_times": {"this_property": ["Our DFT code, r²SCAN single point with Bader charges (2 atoms, 7,200 k-points): 15 s on 4 vCPUs (Intel Xeon)."]}}